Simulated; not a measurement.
{"formula": "BaGa4O7", "space_group": "Pmn2_1", "property": "point defect", "of": {"defect": "interstitial Ga"}, "method": {"name": "r²SCAN supercell at one k-point, searched from several starting structures in PBEsol, corrected for its size, and set against HSE06's band edges", "program": "VASP 6.6.1, with our DFT code for the band edges and the permittivity, and pydefect 0.10.1 for the correction"}, "notes": ["Charges from +3 to +1 were calculated, in a supercell of 96 atoms whose images lie 10.5 Å apart. There, at one mean-value k-point, away from Γ, VASP relaxed eight defect structures with PBEsol, and then, with r²SCAN, the best at each charge that the defect held. A relaxation stops, often at its first step in the second functional, once it is predicted to gain under 4 meV more in the first or 8 meV in the second, and that gain is counted. One that runs out of steps may have up to 50 meV left. The size correction (after Kumagai and Oba) uses a static permittivity of 10.8 to 15.2 by axis.", "The remaining notes are on the crystal's structure and ground state.", "The gap in r²SCAN is typically 20 to 30% too narrow, by our tests."], "caution": "Some of these results are doubtful; see the notes after them.", "values": {"host_band_gap_eV": 4.58, "stable_charges": [3, 2, 1, 0], "further_charges_may_be_stable": true, "transition_levels": [{"charges": "+3/+2", "above_valence_band_eV": 2.28, "below_conduction_band_eV": 2.3}, {"charges": "+2/+1", "above_valence_band_eV": 2.85, "below_conduction_band_eV": 1.73}, {"charges": "+1/0", "above_valence_band_eV": 4.55, "below_conduction_band_eV": 0.03, "kind": "shallow donor"}], "formation_energy_with_fermi_level_at_valence_band_top_eV": {"+3": -6.73, "+2": -4.45, "+1": -1.6, "0": 2.94}, "formation_energy_with_fermi_level_in_mid_gap_eV": 0.13, "growth_for_these_energies": {"favours_the_defect": "most", "chemical_potentials_from_elements_at_0_K_eV": {"Ga": -0.16}, "in_equilibrium_with": ["the phases into which the crystal would decompose, in its place", "solid Ba₂Ga₆O₁₁ from the Materials Project", "solid BaGa₁₂O₁₉ from the Materials Project", "solid GaO from our own calculations"]}, "opposite_growth": {"chemical_potentials_from_elements_at_0_K_eV": {"Ga": -3.58}, "in_equilibrium_with": ["the phases into which the crystal would decompose, in its place", "O₂ gas at 1000 K and 1 bar", "solid Ba₂Ga₆O₁₁ from the Materials Project", "solid BaGa₁₂O₁₉ from the Materials Project"], "adds_to_formation_energy_eV": 3.42}, "unpaired_electrons": {"+3": 0, "+2": 1, "+1": 0}, "capture_of_a_carrier": {"charge_before": 3, "captures": "electron", "zero_phonon_line_eV": 2.3, "relaxation_energy_eV": 1.58, "mean_phonon_energy_meV": 30, "huang_rhys_factor": 52.2, "classical_barrier_to_nonradiative_capture_eV": 0.08, "emission_peak_if_radiative_eV": 0.72, "emission_width_at_300_K_eV": 0.71}}, "structure": {"cell": {"a": 13.109, "b": 5.237, "c": 4.985}, "sites": [["Ba", "2a", 0, 0.1772, 0], ["Ga", "4b", 0.1172, 0.6782, 0.4955], ["Ga", "4b", 0.249, 0.1871, 0.4841], ["O", "2a", 0, 0.8244, 0.3799], ["O", "4b", 0.1265, 0.7232, 0.8597], ["O", "4b", 0.1282, 0.3399, 0.4109], ["O", "4b", 0.2319, 0.8505, 0.3551]], "relaxed_in": "r²SCAN", "starting_structure": "a calculated one from the Alexandria database"}, "ground_state": {"method": "r²SCAN", "program": "our DFT code", "energy_above_hull_meV_per_atom": 37, "magnetic_order": "none"}, "notes_on_the_results": {"notes": ["Aligned by the mean electrostatic potential, HSE06's valence-band top lies 0.78 eV below r²SCAN's, and its conduction-band bottom 0.35 eV above r²SCAN's, whose gap is 3.45 eV with the supercell's settings. Unless it is said below, a deep level stays put while those edges move, so its depth changes by that edge's shift.", "The level (+1/0) is shallow: no supercell had that charge, and a hydrogen-like model with a calculated band mass of 0.36 free-electron masses binds it by roughly 0.031 eV.", "At a charge of +3, it has 4 O at 1.81 to 2.03 Å, and one Ba atom has moved 1.0 Å away from it. At a charge of +2, with one unpaired electron and 48% of the atoms' spin on one Ga, it has 3 O at 1.91 to 1.98 Å, and one Ba atom has moved 1.1 Å away from it. At a charge of +1, it has 3 O at 1.99 to 2.08 Å, and one Ba atom has moved 1.2 Å away from it.", "These energies put the crystal 31 meV per atom above its competing phases of other formulas, so it is taken as level with them, which narrows the chemical potentials' range or fixes them. From its element at 0 K, whatever else that would form, it costs 0.16 eV less.", "At a charge of +3 the defect can capture an electron from the conduction-band bottom, which frees 2.30 eV. The atoms then move, by 8.6 amu^½ Å in mass-weighted distance, and give 1.58 eV to phonons, so the emission peaks at 0.72 eV. Of that relaxation, 0.40 eV is the correction for the cell's size, mostly for the ions' polarisation beyond it. The motion and its forces are only those within the cell. By the forces that set off that motion, the phonons' mean energy is 30 meV, and so the Huang–Rhys factor is 52. That makes the band 0.52 eV wide at half its height in the cold, and 0.71 eV at 300 K. The two states' parabolas cross 0.08 eV up, which is the classical barrier to capture without light. Any error in HSE06's gap passes into these energies. Stiff modes rule the phonons' mean energy, so the Huang–Rhys factor is a lower bound. In our tests in GaN, this method's emission peaks were 0.15 to 0.9 eV too low.", "At a charge of +3 at least one starting structure didn't settle, or rearranged the whole cell, and is left out. No run was made at a charge of 0, so a deeper state there isn't ruled out. No run was made at a negative charge, since the search stops where PBEsol shows no level of the defect's own for more electrons, so such a state isn't ruled out. No search was made for a distortion that traps its electron on the host's atoms, and one so light is taken to stay free.", "O₂ is taken as no richer than at 1000 K and 1 bar, and all else is at 0 K. With the Fermi level less than 2.24 eV above the valence-band top its energy is below zero, so it would form until it had pushed the Fermi level back.", "The size correction reaches 1.6 eV, so the energy at a charge of +3 is less sure. Each charge's spin was chosen at a k-point that splits degenerate levels, and in PBEsol unless another came close there, so a higher one may be the true one. Only its likeliest places were calculated, so a lower one may have been missed. Only the nearest neighbours are listed, so longer bonds may be left out. HSE06 often makes so wide a gap too narrow, by a few tenths of an eV or, in the widest, by over 2 eV, so levels may lie further from one edge or both than is given, and one just inside the true gap may be missed. The edges' error also passes into the formation energies of charged states, and of those with a shallow or localised carrier.", "The remaining notes are on the crystal's structure and ground state.", "The crystal lies 37 meV per atom above another structure of this formula, one built by analogy with a form of BaFe₄O₇, in space group P6_3/m."], "on_the_method": {"known_error": "This sort of defect wasn't checked systematically, but donors' levels deeper than 0.1 eV were 0.4 eV from measured ones on average, and anion vacancies' 0.6 eV; formation energies were 0.5 eV off for Schottky and Frenkel pairs, nearly all in halides, and a like calculation of neutral oxygen vacancies was 0.8 eV off."}}, "run_times": {"this_property": ["Our DFT code, r²SCAN single point (24 atoms, 32 k-points): 17 s on 4 vCPUs (AMD EPYC).", "Our DFT code, HSE06 single point (24 atoms, 18 k-points): 84 s on 16 vCPUs (AMD EPYC).", "Our DFT code, r²SCAN single point with band energies (24 atoms, 64 k-points, bands at 4 k-points): 24 s on 4 vCPUs (AMD EPYC).", "Our DFT code, r²SCAN DFPT Γ-point phonons, permittivity and Born charges with their ground state (24 atoms, 32 k-points, further k-points of its own for the field's response): 2.0 min on 16 vCPUs (AMD EPYC).", "pydefect, finite-size charge corrections, 13 runs: 2 to 3 s each on 4 vCPUs (AMD EPYC), summing to 32 s.", "Its runs, timed or not, include those on the perfect crystal, and any on an element, but not those behind its hull of competing phases."]}}